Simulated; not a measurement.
{"formula": "LiAmO2", "space_group": "Pnma", "property": "orbital make-up of the electronic states", "method": {"name": "r²SCAN, with Löwdin's projections of the states", "program": "our DFT code", "known_error": "In our tests on 61 crystals, our DFT code and VASP agreed within 0.05 eV on a centre and 1 point on a share nine times in ten, but another choice of orbitals often changes a share by 10 to 60% of itself, and typically moves a centre by 0.1 eV, or by 0.3 for an early metal's d and 0.7 for a metal's p."}, "notes": ["Our DFT code projects the states on free atoms' orbitals, made orthogonal by Löwdin's method, and our own script averages over energy, so counts and shares are approximate.", "A shell's centre is the mean energy of the middle 80% of its filled states, over all its element's atoms, and its marks are the means around their 10% and 90% points. Its count includes its share of the bonds, so a formally empty shell has one too.", "What a shell has below the lowest energy that is counted, as in the 2s bands of N, O and F, is left out, so its count can be short.", "Energies are from the Fermi level, and states are counted down to −12 eV. A shell may have gaps between its marks, so its centre is a mean and needn't be a level. Weight in a distant band can pull a mark far out, and the centre too.", "In reality the 5f states of Am are much changed by spin–orbit coupling and by correlation, which are left out, so their figures are only a rough guide.", "Densities of states are of both spins, and are converged to about 5%, except beside narrow peaks and in dips. Those at the Fermi level are averaged over about 0.1 eV, so beside a steep edge they take in its tail.", "The rest of the states lies in shells that aren't named, such as most elements' outer s, or in no orbital, as between the atoms. Most metals' empty p shells aren't projected on, so their neighbours' counts and shares take in part of that weight.", "The d shell of Am is wide enough to take in part of the neighbours' states, so its weight in the filled states and at the Fermi level can be too high.", "The remaining notes are on the crystal's structure and ground state.", "Nearly all the compounds of Am from which the hull is built are copies of like elements' compounds, so a missing competing phase is likelier than usual.", "A partly filled 5f shell has several states in r²SCAN, and a calculation can end in one that is up to 0.1 eV per atom above the lowest, with another gap and another ranking of the magnetic orders. In our tests against measurement, r²SCAN bound trivalent americium too weakly, by about 0.8 eV for each Am atom, and tetravalent by 0.4. So it can make americium divalent where it really isn't.", "The ground state's moments on americium are the spins alone, without the orbital moments that spin–orbit coupling brings. In trivalent americium, the usual kind, the orbital moment cancels the spin, so americium may really have no moment.", "r²SCAN can give a metal moments that are too large, or that the real one lacks, and can choose the wrong order."], "caution": "The crystal's structure or ground state is in some doubt; see the notes after the results.", "values": {"filled_shells": {"Am 6d": {"electrons_per_atom": 1.2, "centre_eV": -4.73, "lower_mark_eV": -5.5, "upper_mark_eV": -3.1}, "Am 5f": {"electrons_per_atom": 6.3, "centre_eV": -1.07, "lower_mark_eV": -3.0, "upper_mark_eV": -0.5}, "O 2p": {"electrons_per_atom": 4.9, "centre_eV": -4.25, "lower_mark_eV": -5.3, "upper_mark_eV": -3.2}}, "states_at_the_fermi_level_per_eV_per_atom": 0.27, "mean_states_per_eV_per_atom_in_ranges_from_the_fermi_level": {"−1.5 to 0 eV": 0.92, "−0.3 to 0 eV": 0.23, "0 to 0.3 eV": 0.41, "0 to 1.5 eV": 0.17}, "shares_at_the_fermi_level_percent": {"Am 5f": 84, "O 2p": 12, "Am 6d": 3, "the rest": 2}, "states_at_the_fermi_level_per_eV_per_atom_of_its_element": {"Am 6d": 0.031, "Am 5f": 0.9, "O 2p": 0.063}}, "structure": {"cell": {"a": 11.488, "b": 3.506, "c": 5.383}, "sites": [["Li", "4c", 0.064, 0.25, 0.0972], ["Am", "4c", 0.3599, 0.25, 0.0513], ["O", "4c", 0.03, 0.25, 0.7513], ["O", "4c", 0.1972, 0.25, 0.3049]], "relaxed_in": "r²SCAN", "starting_structure": "a guess, made by putting other elements into another crystal's structure, with its cell estimated from like compounds, by learned potentials and a fit to DFT's volumes"}, "ground_state": {"method": "r²SCAN", "program": "our DFT code", "energy_above_hull_meV_per_atom": 43, "magnetic_order": "ferromagnetic"}, "notes_on_the_results": {"notes": ["Within 1.5 eV of the Fermi level the density of states, per eV and atom and averaged over about 0.1 eV, is highest (1.85) at −0.90 eV. It stays above half of that from −1.28 to −0.53 eV. Within 1.5 eV of the Fermi level it is lowest (0.000) at +1.15 eV.", "The remaining notes are on the crystal's structure and ground state.", "Another structure of this formula, one built by analogy with a form of LiNdO₂, in space group P2_1/c, lies 17 meV per atom below the crystal.", "r²SCAN puts the filled 5f levels of americium too high and the empty ones too low, which can close a gap, and then makes its magnetic order unreliable. Such salts are usually insulators, so the real crystal may well have a gap.", "Spin–orbit coupling takes the ground state's density of states at the Fermi level from 0.27 to 0.54 per eV per atom. So large a change may come from a sharp peak, and is then unreliable."]}, "run_times": {"this_property": ["Our DFT code, r²SCAN single point with density of states (16 atoms, 210 k-points, 1,368-point k-mesh for the density of states, spin-polarised): 2.2 min on 16 vCPUs (Intel Xeon)."]}}